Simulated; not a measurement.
{"formula": "Ca2MgPtO6", "space_group": "P2_1/c", "property": "lattice thermal conductivity", "of": {"temperature_K": 300}, "method": {"name": "the phonons' Boltzmann equation with three-phonon, four-phonon and isotope scattering but none by electrons or spins, and wave-like tunnelling between branches, on forces from r²SCAN", "program": "The DFT code, phono3py 4.13 and FourPhonon 1.3, with our own scripts for the force constants", "known_error": "In our test on six metals, against the lattice's part in published calculations that have the electrons' scattering, three came within 15% and three were about 2 to 4 times too high, and four carbides and nitrides that we checked for their high values were 4 to 9 times too high."}, "notes": ["The crystal is taken as perfectly ordered, and any mixing of its elements on one kind of site, as in a solid solution, would usually lower the conductivity, and greatly if their masses differ widely.", "The conductivity is a mean over directions, for the perfect lattice as it is at 0 K, whether or not that survives to this temperature.", "The force constants were fitted to the forces in 70 randomly displaced supercells, without the long-range forces of Born charges, which need a gap.", "The forces are those of the ferromagnetic state that was calculated, at 0 K. Heat that the spins carry is left out, and so is their scattering of phonons. That scattering would lower the lattice's part, above all where the spins are disordered.", "In r²SCAN the crystal has no gap, or one of under 0.1 eV. Heat that electrons carry, which is most of a good metal's, is left out, and so is their scattering of phonons. In our test, InAs, InSb and black phosphorus, whose calculated gaps are under 0.1 eV, came within 13% of their measured conductivities. Cu, TiC and θ-TaN came within 15% of the lattice's part in published calculations that have that scattering, but W was 4 times as high. Al was about 2 to 3.5 times as high as published even without it. TiN, HfN, TaC and NbC, which were checked for their high values, were 4 to 9 times as high as published lattice parts.", "The strongest bonds set the cubic forces' share, which says little of a loosely held atom.", "The carriers' medians are weighted by the heat that each mode carries, and that of the free path needn't be the product of the other two. These medians follow whichever modes still carry the heat, so more scattering can raise them.", "Branches are counted from the lowest at each wavevector.", "The phonons' mesh has 315 wavevectors, and a listed mode's share of the heat is that of all its equivalent wavevectors together. The modes nearest Γ also stand for the longer waves that the mesh misses, so their shares, and those of the lowest frequencies, depend on the mesh.", "Tunnelling between branches is in the conductivity, and is left out of the shares of the heat and of the medians.", "An element's sites are numbered in the order in which the structure lists them.", "The heat capacity and the diffusivity too are the vibrations' alone.", "The supercells' electrons are smeared by 0.2 eV, which weakens any anomaly that comes from the Fermi surface.", "Wavevectors q are in the reciprocal axes of the conventional cell.", "The values leave out spin–orbit coupling.", "The remaining notes are on the crystal's structure and ground state.", "Without a U, r²SCAN can turn an insulating oxide or halide with moments into a metal.", "The magnetic orders were compared without spin–orbit coupling, which is strong on Pt, and can change which is lowest.", "r²SCAN can give a metal moments that are too large, or that the real one lacks, and can choose the wrong order."], "caution": "The crystal's structure or ground state is in some doubt; see the notes after the results.", "structure": {"cell": {"a": 5.389, "b": 5.566, "c": 9.383, "beta": 125.02}, "sites": [["Ca", "4e", 0.262, 0.0571, 0.7483], ["Mg", "2a", 0, 0, 0], ["Pt", "2d", 0.5, 0, 0.5], ["O", "4e", 0.1639, 0.027, 0.2559], ["O", "4e", 0.2531, 0.6964, 0.0462], ["O", "4e", 0.3576, 0.2105, 0.0497]], "relaxed_in": "r²SCAN", "starting_structure": "a calculated one from the Alexandria database"}, "values": {"conductivity_W_per_m_K": 5.3, "conductivity_by_axis_W_per_m_K": {"a": 5.2, "b": 5.0, "c": 5.7}, "isotopically_pure_conductivity_W_per_m_K": 5.3, "conductivity_in_100_nm_grains_W_per_m_K": 3.7, "conductivity_by_axis_within_one_100_nm_grain_W_per_m_K": {"a": 3.6, "b": 3.6, "c": 4.0}, "frequency_below_which_heat_is_carried_in_100_nm_grains_cm-1": {"50%": 79, "90%": 190}, "percent_of_heat_by_the_lowest_three_branches_in_100_nm_grains": 66, "lattice_thermal_diffusivity_mm2_per_s": 1.9, "isochoric_heat_capacity_MJ_per_m3_K": 2.83, "heat_carriers": {"median_free_path_nm": 35, "median_speed_km_per_s": 3.2, "median_lifetime_ps": 9.7, "percent_of_heat_capacity_that_carries_half_the_heat": 0.67}, "frequency_below_which_heat_is_carried_cm-1": {"50%": 73, "90%": 150}, "percent_of_heat_by_frequency_cm-1": {"0 to 50": 26, "50 to 75": 30, "75 to 100": 20, "100 to 125": 9, "125 to 150": 4, "150 to 175": 2, "175 to 200": 2, "200 to 225": 1, "225 to 250": 0, "over 250": 5}, "percent_of_heat_by_branch": {"1": 25, "2": 22, "3": 28, "4": 6, "5": 5, "6": 2, "7 to 60": 13}, "modes_that_carry_the_most_heat": [{"branch": 3, "at": "q = (1/9, 0, −1/5)", "equivalent_wavevectors": 2, "frequency_cm-1": 49, "speed_km_per_s": 6.0, "lifetime_ps": 29, "percent_of_heat": 4.0}, {"branch": 3, "at": "q = (1/9, 0, 0)", "equivalent_wavevectors": 2, "frequency_cm-1": 52, "speed_km_per_s": 6.0, "lifetime_ps": 23, "percent_of_heat": 3.3}, {"branch": 3, "at": "q = (0, 1/7, 0)", "equivalent_wavevectors": 2, "frequency_cm-1": 53, "speed_km_per_s": 5.9, "lifetime_ps": 20, "percent_of_heat": 3.2}, {"branch": 3, "at": "q = (1/9, 1/7, −1/5)", "equivalent_wavevectors": 4, "frequency_cm-1": 73, "speed_km_per_s": 5.7, "lifetime_ps": 13, "percent_of_heat": 3.1}, {"branch": 3, "at": "q = (0, 1/7, 1/5)", "equivalent_wavevectors": 4, "frequency_cm-1": 78, "speed_km_per_s": 5.9, "lifetime_ps": 12, "percent_of_heat": 2.9}, {"branch": 3, "at": "q = (1/9, 1/7, 0)", "equivalent_wavevectors": 4, "frequency_cm-1": 75, "speed_km_per_s": 5.7, "lifetime_ps": 10, "percent_of_heat": 2.5}, {"branch": 3, "at": "q = (0, 0, 1/5)", "equivalent_wavevectors": 2, "frequency_cm-1": 57, "speed_km_per_s": 6.3, "lifetime_ps": 14, "percent_of_heat": 2.2}, {"branch": 1, "at": "q = (1/9, 0, −1/5)", "equivalent_wavevectors": 2, "frequency_cm-1": 28, "speed_km_per_s": 3.4, "lifetime_ps": 42, "percent_of_heat": 1.9}], "heat_capacity_weighted_anharmonic_linewidth_percent_of_frequency": 2.0, "cubic_forces_at_classical_thermal_displacements_percent_of_harmonic": 16, "four_phonon_percent_of_heat_carrying_phonons_scattering": 6, "tunnelling_percent_of_conductivity": 7}, "ground_state": {"method": "r²SCAN", "program": "dft", "energy_above_hull_meV_per_atom": 51, "magnetic_order": "ferromagnetic"}, "notes_on_the_results": {"notes": ["The conductivity would be 7% higher without four-phonon scattering, and unchanged in the relaxation-time approximation.", "Our own correction for the longest sound waves, which phono3py's mesh samples poorly, gives 16% of the conductivity.", "The grains' walls are taken to scatter every phonon. The conductivity in grains includes 0.38 W/(m K) of tunnelling, which was calculated again with the walls' scattering added to the modes' widths. The values by axis within one grain include tunnelling.", "Tunnelling isn't calculated again for the mean values without four-phonon scattering and with one isotope of each element, but is held at 0.38 W/(m K).", "By the fitted force constants, the lowest optical mode at Γ is 94 cm⁻¹, moving the atoms mostly along a, with 60% of its kinetic energy on Pt, 21% on O (11% on O2) and 17% on Ca; and the lowest mode of the waves that double the cell, at q = (0, 0, 1/2), is 68 cm⁻¹, moving the atoms mostly along a, with 53% of its kinetic energy on Pt, 24% on O and 18% on Ca. A mode can be low because its atoms are heavy, so these shares needn't show which atom is held most loosely.", "A separate calculation of its harmonic spectrum, by frozen waves, found no imaginary mode at its own wavevectors.", "The remaining notes are on the crystal's structure and ground state.", "By the formula's charges, its Pt has four 5d electrons, and in an octahedron spin–orbit coupling usually leaves such an ion with no moment (J = 0). So the real crystal may well have no moments on Pt, and no order of them. In our tests K₂OsBr₆ and Ba₂YIrO₆ kept their moments even with the coupling, though both are really non-magnetic (Warzanowski et al., doi:10.1103/PhysRevB.108.125120, 2023; and Hammerath et al., arXiv:1707.06027, 2017).", "Spin–orbit coupling takes the ground state's largest spin moment from 0.57 to 0.39 μB."]}, "run_times": {"this_property": ["Drawing of randomly displaced supercells: 3 s on 4 vCPUs (Intel Xeon).", "r²SCAN single point, 74 runs (spin-polarised): from 39 s (60 atoms, 30 k-points) to 4.2 min (100 atoms, 48 k-points) on 16 vCPUs, summing to 1.9 h.", "phono3py and FourPhonon, phonon Boltzmann transport with three-phonon scattering and randomly sampled four-phonon processes, after a fit of force constants to given forces (20 atoms, 315 three-phonon q-points): 5.0 min on 16 vCPUs (AMD EPYC).", "Together these used 31 vCPU-hours."]}}